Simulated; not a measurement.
{"formula": "AgAu2Zn4", "space_group": "P2_1/m", "property": "Mössbauer parameters", "of": {"nucleus": "197Au"}, "method": {"name": "r²SCAN", "program": "dft", "known_error": "Those of linear gold(I) were 11 to 38% too small, and those of square-planar gold(III) up to 1.9 mm/s off, most of all where the measured one is near zero."}, "notes": ["Spin–orbit coupling is left out, which can move the gradients at and beside Au. In our tests it moved some heavy elements' by next to nothing, and Bi's in Bi₂Se₃ by over half."], "caution": "The crystal's structure or ground state is in some doubt; see the notes after the results.", "values": {"sites": {"Au1": {"isomer_shift_mm_per_s": null, "quadrupole_splitting_mm_per_s": -1.41, "Vzz_1e21_V_per_m2": -13.3, "asymmetry": 0.11, "Vzz_axis": "at 57° to its shortest bond (to Zn)"}, "Au2": {"isomer_shift_mm_per_s": null, "quadrupole_splitting_mm_per_s": -1.16, "Vzz_1e21_V_per_m2": -10.4, "asymmetry": 0.55, "Vzz_axis": "along its bonds to Au and Zn"}}}, "structure": {"cell": {"a": 6.698, "b": 5.04, "c": 7.224, "beta": 114.27}, "sites": [["Ag", "2e", 0.2364, 0.25, 0.2132], ["Au", "2e", 0.6439, 0.25, 0.5736], ["Au", "2e", 0.7756, 0.25, 0.0125], ["Zn", "2e", -0.0031, 0.25, 0.4324], ["Zn", "2e", 0.0599, 0.25, 0.8122], ["Zn", "4f", 0.391, 0.0069, 0.7586]], "relaxed_in": "r²SCAN", "starting_structure": "a calculated one from the Alexandria database"}, "ground_state": {"method": "r²SCAN", "program": "dft", "energy_above_hull_meV_per_atom": 72, "magnetic_order": "none"}, "notes_on_the_results": {"notes": ["The parameters are for atoms at rest. Velocities are for the γ ray of 77.3 keV. The splitting has the sign of eQVzz, for the ground level's tabulated quadrupole moment Q of +547 mb (Stone, IAEA, INDC(NDS)-0833, 2021). A site's number counts its element's sites in the structure's order.", "At Au1 the isomer shift comes out as +1.65 mm/s.", "At Au2 the isomer shift comes out as +2.05 mm/s.", "By Löwdin's projections in the DFT code, Au1's d orbitals hold 9.79 electrons, and dxy + dx²−y² − (dxz + dyz)/2 − dz² is +0.03, with z along the axis of Vzz; Au2's d orbitals hold 9.77 electrons, and dxy + dx²−y² − (dxz + dyz)/2 − dz² is +0.01, with z along the axis of Vzz. These counts move charge from anions to cations, so they compare only between sites with like neighbours, and to about 0.03 electron. A positive imbalance makes Vzz more positive, but uneven p orbitals, which aren't counted, often outweigh it.", "The isomer shift is against a source in Pt, from the density at the nucleus by a straight line that is fitted to the measured shifts of 12 sites. It misses those by nearly a fifth of their range, so the shift isn't given as a value.", "The remaining notes are on the crystal's structure and ground state.", "Another structure of this formula, one from Alexandria in space group R-3m, lies 71 meV per atom below the crystal."]}, "run_times": {"this_property": ["r²SCAN single point with electric field gradients (14 atoms, 900 k-points): 23 s on 16 vCPUs (Intel Xeon).", "r²SCAN single point with electric field gradients on a coarser k-mesh as a check (14 atoms, 420 k-points): 52 s on 4 vCPUs (Intel Xeon).", "r²SCAN single point (14 atoms, 420 k-points): 47 s on 16 vCPUs (Intel Xeon).", "Together these used 22 vCPU-minutes."]}}